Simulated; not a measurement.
{"formula": "Cs6SCl2", "space_group": "Pnnm", "property": "relaxed structure and formation energy", "method": {"name": "r²SCAN+rVV10", "program": "dft"}, "notes": ["A learned potential took the relaxation's first steps, and DFT finished it. No distortion of lower symmetry was looked for, except any that an order of spins or orbitals brings, so the crystal may be unstable against one.", "The hull is built from a list of measured and predicted phases of these elements, in the same method. Most of those were relaxed by a learned potential and then loosely by DFT, which in a few left the potential's cell as it was.", "A label such as Cs1 counts that element's sites, in the structure's order.", "The formation energy is relative to bcc Cs, orthorhombic S₈ and Cl₂ molecules.", "Our list of phases has no other structure of this formula, so none was compared."], "caution": "Some of these results are doubtful; see the notes after them.", "values": {"formation_energy_eV_per_atom": -1.384, "energy_above_hull_meV_per_atom": 83, "cohesive_energy_eV_per_atom": 2.54, "band_gap_eV": 0.0, "states_at_fermi_level_per_eV_per_atom": 0.14, "unenhanced_sommerfeld_coefficient_mJ_per_K2_per_mol_of_atoms": 0.33, "density_g_per_cm3": 2.81, "volume_Å3_per_atom": 59.2, "magnetic_order": "none", "dimensions_of_bonding": 3, "is_polar": false, "nearest_neighbours_Å": {"Cs–S": 3.36, "Cs–Cl": 3.48}, "neighbours": {"Cs1": "1 S at 3.36 Å and 2 Cl at 3.48 Å [CsSCl₂, with angles of 95 and 99°]", "Cs2": "1 S at 3.37 Å and 2 Cl at 3.50 Å [CsSCl₂, with angles of 94, 131 and 132°]", "S": "6 Cs (2 at 3.36 and 4 at 3.37 Å) [SCs₆ octahedron]", "Cl": "6 Cs (2 at 3.48 and 4 at 3.50 Å) [ClCs₆ octahedron, angles 81 to 105°]"}, "lowest_mixture_of_other_formulas": [{"formula": "CsCl", "space_group": "Pm-3m", "share_of_atoms": 0.444, "formation_energy_eV_per_atom": -2.341, "structure_is_from": "the Materials Project"}, {"formula": "Cs2S", "space_group": "Pnma", "share_of_atoms": 0.333, "formation_energy_eV_per_atom": -1.279, "structure_is_from": "the Materials Project"}, {"formula": "Cs", "share_of_atoms": 0.222}], "energy_above_that_mixture_meV_per_atom": 83}, "structure": {"cell": {"a": 8.709, "b": 8.573, "c": 14.272}, "sites": [["Cs", "4g", 0.2018, 0.3335, 0], ["Cs", "8h", 0.2255, 0.8367, 0.1651], ["S", "2a", 0, 0, 0], ["Cl", "4f", 0, 0.5, 0.1847]], "relaxed_in": "r²SCAN+rVV10", "before_relaxation": {"source": "a calculated one from the Alexandria database", "space_group": "Pnnm", "cell": {"a": 8.731, "b": 8.81, "c": 14.696}, "sites": [["Cs", "4g", 0.2036, 0.3277, 0], ["Cs", "8h", 0.2262, 0.8377, 0.1617], ["S", "2a", 0, 0, 0], ["Cl", "4f", 0, 0.5, 0.183]]}}, "notes_on_the_results": {"notes": ["The states at the Fermi level are averaged over about 0.1 eV. Its bands overlap so little that this average may be what gives it most of them, so they and the Sommerfeld coefficient are only rough.", "The relaxed crystal is itself among the listed phases, one from Alexandria.", "No moments survive from a start with parallel spins.", "It has no gap, as the valence and conduction bands overlap, by at least 0.10 eV.", "Its bands, in r²SCAN+rVV10, touch or overlap only slightly, and that functional can close a real gap."], "on_the_method": {"known_error": "On compounds with a large volume per atom in our tests, it missed measured formation enthalpies by 0.06 eV per atom and volumes by 1.7% on average. Its competing phases and elements may have used any of our builds. Put on one zero, their energies agreed within 0.13 meV per atom in nine of ten, but about one magnetic run in fifty ended in another state."}}, "run_times": {"relaxation_and_ground_state": ["The learned potential PET-MAD, first guess at the structure, which DFT may not use (18 atoms): 14 s on 4 vCPUs (Intel Xeon).", "r²SCAN+rVV10 single point, 3 runs (18 atoms): from 15 s (36 k-points, light settings) to 40 s (8 k-points, spin-polarised) on 4 vCPUs, summing to 84 s.", "r²SCAN+rVV10 relaxation (18 atoms, 48 k-points, 7 steps): 5 s on one H100 GPU.", "r²SCAN+rVV10 relaxation (18 atoms, 90 k-points, 2 steps): 20 s on 16 vCPUs (AMD EPYC).", "r²SCAN+rVV10 single point with band energies, 2 runs (18 atoms, 48 k-points): 3 s (bands at 28 k-points) and 3 s (bands at 70 k-points) on one H100 GPU.", "r²SCAN+rVV10 single point with band energies (18 atoms, 48 k-points, bands at 27 k-points): 16 s on 16 vCPUs (AMD EPYC).", "Together these used 16 vCPU-minutes and 11 s of an H100."]}}